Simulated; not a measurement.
{"formula": "USn2F8", "space_group": "C2/m", "property": "Bader charges", "method": {"name": "r²SCAN+rVV10, with Bader's analysis of the density", "program": "our DFT code", "known_error": "In our tests on over 100 crystals, our DFT code's and VASP's mean charges of an element differed by 0.01 e in the median, and by about 0.3 e at most, in perchlorates, where our DFT code's match a calculation with all the electrons."}, "notes": ["A Bader charge is not an oxidation state: in a salt it's usually smaller, and in an alloy it also counts how the atoms share the space.", "Our own script averages the atoms' charges, and gives any maximum of the density on a bond between two like atoms of a non-metal or metalloid to those atoms.", "The values leave out spin–orbit coupling.", "The remaining notes are on the crystal's structure and ground state.", "A partly filled 5f shell has several states in r²SCAN, and a calculation can end in one that is up to 0.1 eV per atom above the lowest, with another gap and another ranking of the magnetic orders. In our tests against measurement, r²SCAN bound uranium's fluorides and chlorides too strongly, by 0.06 to 0.24 eV per atom, and most at its highest valences.", "The ground state's moments on uranium are the spins alone, without the orbital moments that spin–orbit coupling brings. The real moments on uranium, and their order, may be quite different, or they may vanish.", "r²SCAN puts the filled 5f levels of uranium too high and the empty ones too low, so the real gap may be much wider than r²SCAN's, as it was by 1.5 to 2 eV in our tests of three dioxides.", "With spin–orbit coupling a gap in r²SCAN+rVV10 is usually too narrow, so it needn't be nearer the real one than the gap without.", "r²SCAN+rVV10 can choose the wrong magnetic order, or give one to a crystal that really has none."], "caution": "The crystal's structure or ground state is in some doubt; see the notes after the results.", "values": {"mean_charges_e": {"U": 2.87, "Sn": 1.68, "F": -0.78}, "mean_basin_volumes_Å3": {"U": 15.9, "Sn": 18.9, "F": 13.0}}, "structure": {"cell": {"a": 14.686, "b": 4.063, "c": 5.745, "beta": 113.03}, "sites": [["U", "2a", 0, 0, 0], ["Sn", "4i", 0.3239, 0, 0.3533], ["F", "4i", 0.0983, 0, 0.4226], ["F", "4i", 0.1406, 0, 0.963], ["F", "4i", 0.2883, 0, 0.6773], ["F", "4i", 0.5028, 0, 0.7883]], "relaxed_in": "r²SCAN+rVV10", "starting_structure": "a calculated one from the Alexandria database"}, "ground_state": {"method": "r²SCAN+rVV10", "program": "our DFT code", "energy_above_hull_meV_per_atom": 23, "magnetic_order": "ferromagnetic", "kind_of_order_is_decided_in_this_method": false}, "notes_on_the_results": {"notes": ["The remaining notes are on the crystal's structure and ground state.", "Started from a learned potential's guess instead, DFT relaxes the crystal into another form, with space group P-1 and 14.71 Å³ per atom, which is 8 meV per atom lower, and which the energy above the hull doesn't count.", "The magnetic order is undecided, since the lowest states are too close to rank with confidence."]}, "run_times": {"this_property": ["Our DFT code, r²SCAN+rVV10 single point with Bader charges (11 atoms, 288 k-points, spin-polarised): 50 s on 16 vCPUs (Intel Xeon)."]}}